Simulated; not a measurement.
{"formula": "K3Ho(PO4)2", "space_group": "P2_1/m", "property": "band gap", "method": {"name": "HSE06, without phonons or spin–orbit coupling", "program": "our DFT code"}, "notes": ["Real 4f levels can lie within the gap, and absorb light below it.", "Coordinates of k are in the reciprocal axes of the conventional cell.", "The remaining notes are on the crystal's structure and ground state.", "Ho is calculated as trivalent, with its 4f electrons held in the core, so their moment and levels are left out. Its PAW file is pslibrary's, regenerated with an added f projector that was set by agreement with VASP."], "structure": {"cell": {"a": 7.363, "b": 5.608, "c": 9.327, "beta": 90.79}, "sites": [["K", "2e", 0.0041, 0.25, 0.1909], ["K", "2e", 0.2975, 0.25, 0.9192], ["K", "2e", 0.8652, 0.25, 0.5884], ["Ho", "2e", 0.5066, 0.25, 0.2888], ["P", "2e", 0.316, 0.25, 0.5729], ["P", "2e", 0.728, 0.25, 0.9096], ["O", "2e", 0.2171, 0.25, 0.4253], ["O", "2e", 0.5193, 0.25, 0.5391], ["O", "2e", 0.6697, 0.25, 0.0682], ["O", "2e", 0.9344, 0.25, 0.8971], ["O", "4f", 0.2646, 0.0257, 0.66], ["O", "4f", 0.3505, 0.5256, 0.166]], "relaxed_in": "r²SCAN", "starting_structure": "a calculated one from the Materials Project"}, "values": {"band_gap_eV": 7.04, "gap_type": "indirect", "valence_top_at": "zone-boundary point k = (0.5, 0, 0)", "conduction_bottom_at": "Γ", "least_direct_gap_eV": 7.11, "least_direct_gap_at": "Γ"}, "ground_state": {"method": "r²SCAN", "program": "our DFT code", "energy_above_hull_meV_per_atom": 0, "band_gap_eV": 6.0, "magnetic_order_without_4f_moments": "none"}, "notes_on_the_results": {"on_the_method": {"known_error": "In our tests on 19 crystals other than halides to which it gave over 6 eV, HSE06 missed the measured gap, mostly an edge of absorption, by 0.65 eV on average, and was usually too narrow."}}, "run_times": {"this_property": ["Our DFT code, HSE06 single point with band energies (28 atoms, 18 k-points, bands at 7 k-points): 3.4 min on 16 vCPUs (AMD EPYC)."]}}